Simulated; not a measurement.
{"formula": "KBiF6", "space_group": "P4_2/mcm", "property": "spin–orbit splittings at the band edges", "method": {"name": "r²SCAN with spin–orbit coupling", "program": "dft", "known_error": "In our tests on 11 semiconductors with no atom heavier than tellurium, r²SCAN's split-off energies were typically 5% under the measured ones (in Carrier and Wei, arXiv:cond-mat/0403409), while its gaps are usually too narrow, and its spin splittings have had only one test against measurement (Sakano et al., arXiv:1205.3005)."}, "notes": ["The bands, and so the gap, were made self-consistent with spin–orbit coupling, with no atom moved.", "The crystal has an inversion, which with time reversal keeps every level twofold, so no band's spins are split.", "The remaining notes are on the crystal's structure and ground state.", "The gap of a halide in r²SCAN is typically 25 to 35% too narrow, by our tests."], "caution": "The crystal's structure or ground state is in some doubt; see the notes after the results.", "structure": {"cell": {"a": 5.398, "c": 9.637}, "sites": [["K", "2b", 0, 0, 0.25], ["Bi", "2c", 0.5, 0.5, 0], ["F", "4i", 0.2363, 0.2363, 0], ["F", "8o", 0.3119, 0.3119, 0.3556]], "relaxed_in": "r²SCAN", "starting_structure": "a calculated one from the Materials Project"}, "values": {"r²SCAN_gap_without_the_coupling_eV": 3.89, "r²SCAN_gap_with_the_coupling_eV": 3.92, "valence_top_at": "Γ", "conduction_bottom_at": "Γ", "valence_spin_splitting_meV": 0, "valence_spin_splitting_coefficient_α_eV_Å": 0, "conduction_spin_splitting_meV": 0, "conduction_spin_splitting_coefficient_α_eV_Å": 0}, "ground_state": {"method": "r²SCAN", "program": "dft", "energy_above_hull_meV_per_atom": 5, "magnetic_order": "none"}, "notes_on_the_results": {"notes": ["Without the coupling, neither edge is a threefold level that lies clear of the other bands, so no split-off energy is given.", "The remaining notes are on the crystal's structure and ground state.", "The crystal's relaxation began in space group P-4c2 with 16 atoms in the primitive cell, and ended within 0.03 Å of the higher symmetry of space group P4_2/mcm.", "The crystal lies 5 meV per atom above another structure of this formula, one built by analogy with a form of RbBiF₆, in space group R-3."]}, "run_times": {"this_property": ["r²SCAN+SOC single point with band energies (16 atoms, 36 k-points, with a search for the band edges over many further k-points): 17 s on 16 vCPUs (AMD EPYC)."]}}